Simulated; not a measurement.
{"formula": "C7H7BrN2S", "space_group": "P-1", "property": "Bader charges", "method": {"name": "r²SCAN+rVV10, with Bader's analysis of the density", "program": "our DFT code", "known_error": "In our tests on over 100 crystals, our DFT code's and VASP's mean charges of an element differed by 0.01 e in the median, and by about 0.3 e at most, in perchlorates, where our DFT code's match a calculation with all the electrons."}, "notes": ["Sites are numbered by element in the order of the structure's list, and are given only where an element's atoms differ by 0.05 e or more.", "A Bader charge is not an oxidation state: in a salt it's usually smaller, and in an alloy it also counts how the atoms share the space.", "Our own script averages the atoms' charges, and gives any maximum of the density on a bond between two like atoms of a non-metal or metalloid to those atoms.", "The remaining notes are on the crystal's structure and ground state.", "In a crystal of molecules, the gap in r²SCAN+rVV10 was typically 35 to 45% narrower than by G₀W₀ in our tests."], "values": {"mean_charges_e": {"C": 0.17, "H": 0.24, "N": -1.32, "S": -0.15, "Br": -0.09}, "charges_of_unlike_sites_e": {"C1": -0.12, "C2": 0.0, "C3": 0.37, "C4": 0.01, "C5": 0.01, "C6": -0.02, "C7": 0.91, "H1": 0.45, "H2": 0.08, "H3": 0.07, "H4": 0.48, "H5": 0.48, "H6": 0.09, "H7": 0.06}, "mean_basin_volumes_Å3": {"C": 10.1, "H": 5.1, "N": 14.9, "S": 32.5, "Br": 36.9}}, "structure": {"cell": {"a": 5.342, "b": 8.518, "c": 9.373, "alpha": 102.33, "beta": 92, "gamma": 95.26}, "sites": [["C", "2i", 0.071, 0.2738, 0.0113], ["C", "2i", 0.0955, 0.9466, 0.2431], ["C", "2i", 0.1294, 0.1512, 0.7619], ["C", "2i", 0.1578, 0.8187, 0.9918], ["C", "2i", 0.2158, 0.2616, 0.8908], ["C", "2i", 0.2375, 0.9302, 0.1202], ["C", "2i", 0.3719, 0.2614, 0.5829], ["H", "2i", 0.1113, 0.4052, 0.6777], ["H", "2i", 0.1604, 0.0335, 0.3425], ["H", "2i", 0.2676, 0.8049, 0.8957], ["H", "2i", 0.3278, 0.4983, 0.5811], ["H", "2i", 0.3365, 0.0246, 0.5968], ["H", "2i", 0.3945, 0.3342, 0.8957], ["H", "2i", 0.4141, 1.0053, 0.1256], ["N", "2i", 0.266, 0.3985, 0.6185], ["N", "2i", 0.2797, 0.1363, 0.6393], ["S", "2i", 0.3842, 0.7564, 0.5296], ["Br", "2i", 0.2046, 0.415, 0.1883]], "relaxed_in": "r²SCAN+rVV10", "starting_structure": "a measured one from the Crystallography Open Database"}, "ground_state": {"method": "r²SCAN+rVV10", "program": "our DFT code", "energy_above_hull_meV_per_atom": 240, "magnetic_order": "none"}, "run_times": {"this_property": ["Our DFT code, r²SCAN+rVV10 single point with Bader charges (36 atoms, 96 k-points): 23 s on 16 vCPUs (AMD EPYC)."]}}